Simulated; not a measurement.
{"material": "amorphous SiO₂/largely crystalline HfO₂ with an oxide layer of 75% Nd and 25% Mo", "family": "dipole layers between amorphous silica and largely crystalline hafnia", "design": {"dopant": "Nd", "codopant": "Mo", "share": 25}, "added_cations_1e14_per_cm2": {"Mo": 1.81, "Nd": 5.44}, "method": "Learned potentials made this structure. NEP89 quenched the two films, and PET-MAD relaxed them, and then, with every mass set to 25 u, melted the middle of the stack at 5000 K, held it at 3200 K for 4.5 ps, cooled it to 1400 K in 9 ps and then to 100 K, and relaxed it. r²SCAN in our DFT code at 500 eV (PAW, Γ point, dipole correction) then relaxed it for up to 12 steps, towards 0.12 eV/Å. Atoms tagged 0 stayed where the potentials put them, and those tagged 2 moved as one body. The undoped stacks' and crystalline oxides' values were calculated beforehand in our DFT code, with the same PAW files. A threshold shift is the vacuum step of a blank, which is the same stack with a layer of HfO₂, less this stack's. The learned potential is poor for open 4f shells, so it melted La in place of Nd, and only the DFT relaxation tells the two apart. There Nd is trivalent, with its 4f electrons held in the core, so their levels are left out of the gap.", "check_against_measurements": "This method missed its check: for six elements, differences between mean shifts were 0.32 V off, where 0.25 was allowed and predicting no change gives 0.44. That supports a large change's direction, and not its size. The other quantities are unchecked. No measured shift was compared for Mo. No measured shift was compared for Nd.", "limits": "There is no silicon channel, gate metal or fixed charge, and the layer was put at the interface by hand. The potentials have no explicit long-range electrostatics. PET-MAD's energies favour large dipoles more than r²SCAN's do, so it probably exaggerates differences between layers. The slab's free faces can set its gap. The melt's height is fixed by an assumed volume for each oxide, which the added thickness mostly repeats.", "note": "This is one small glass. Its step scatters from glass to glass by 0.6 to 1.2 V, depending on the layer, so only the mean of many is a prediction. A state's shares are as our DFT code divides it among the atoms, and another division would give other shares.", "caution": "Some of these results are doubtful; see the notes after them.", "zero_of_the_shifts": "The blank only adds HfO₂ to HfO₂, which should shift nothing, yet its vacuum step lies 0.26 ± 0.05 V from that of the stack with no layer, for an unknown cause. So the zero of these shifts is unsure by about that much, and those from the blank were mostly more negative than the measured ones.", "threshold_shift_of_all_cells_V": {"mean": -0.444, "standard_error": 0.076, "cells": 126, "mean_from_the_stack_with_no_layer": -0.181}, "r2SCAN": {"vacuum_step_hafnia_less_silica_eV": -1.731, "slab_gap_eV": 2.851, "highest_filled_state_shares": {"O": 0.96, "Si": 0.03, "Hf": 0.01, "Nd": 0.01, "Mo": 0.0}, "lowest_empty_state_shares": {"O": 0.4, "Si": 0.0, "Hf": 0.05, "Nd": 0.02, "Mo": 0.53}, "threshold_shift_V": 0.964, "largest_force_left_eV_per_angstrom": 0.103, "dopants": {"Mo": {"effective_coordination_number": 4.38, "oxygen_bond_angstrom": 1.798, "share_of_its_oxygens_on_Si": 0.11, "share_of_its_oxygens_on_Hf": 0.44}, "Nd": {"effective_coordination_number": 5.21, "oxygen_bond_angstrom": 2.387, "share_of_its_oxygens_on_Si": 0.64, "share_of_its_oxygens_on_Hf": 0.32}}, "Si_O_Si_bridges": 39, "oxygens_on_one_Si": 18, "O_O_bonds": 0}, "structure_from_the_learned_potentials": {"cell_angstrom": [10.5, 10.5, 30.0], "elements": "O Si Si O O Si Si O O Si O O O O O O Si Si O O O O O Si O O O O O Si O O Si Si Si O O O O O Si O Si O O Si O Si O O O O O O Si Si Si O Si O Si O O O O O Si Si Si O O O O O Hf O O O O O Hf O Hf O Hf O O O O Hf O O O O O Hf O Hf Hf O Hf O O Hf Hf O O O O Hf O O Hf O O Hf Hf O Hf Hf O Hf Hf O O O Hf O O O O Hf O Hf O O Hf Hf O O O O O O Nd O Mo Nd O O O O O O O Mo Nd O Nd O O O O O Nd Nd O", "tags": "10001001011011011111001100001111101001110010110010011001110010110010011122221221212122121122222112222121121211221221121211111121211221122211111111111111111111111111111", "positions_angstrom": [[1.72, 9.891, 12.12], [0.858, 0.258, 6.708], [0.683, 7.931, 6.36], [0.767, 7.976, 7.99], [0.777, 10.29, 15.505], [5.648, 7.048, 6.614], [1.409, 3.101, 6.773], [2.974, 2.656, 15.629], [6.904, 7.275, 5.562], [5.929, 9.898, 14.746], [6.837, 0.07, 11.742], [8.52, 2.298, 8.235], [4.354, 9.578, 14.846], [4.168, 0.264, 10.934], [2.857, 6.079, 8.079], [10.32, 9.325, 10.25], [3.075, 9.508, 11.178], [3.264, 2.244, 17.126], [7.878, 8.058, 11.334], [9.365, 9.692, 12.618], [10.346, 3.455, 6.514], [1.143, 9.414, 5.826], [1.659, 2.29, 11.067], [7.759, 9.329, 12.307], [4.306, 6.373, 5.958], [8.108, 4.556, 7.014], [7.948, 8.412, 7.647], [8.141, 2.042, 5.762], [4.626, 1.261, 17.195], [7.537, 2.543, 9.602], [8.243, 5.485, 12.036], [2.346, 8.918, 9.869], [4.494, 6.901, 11.653], [8.178, 8.204, 6.026], [5.77, 0.226, 10.501], [1.36, 10.481, 8.23], [1.685, 6.778, 5.832], [4.728, 3.662, 13.54], [6.125, 9.443, 9.581], [4.144, 8.475, 11.838], [8.206, 0.493, 6.316], [6.148, 6.028, 7.762], [10.285, 1.101, 15.442], [6.993, 0.261, 7.41], [1.328, 4.858, 10.029], [0.219, 9.082, 11.841], [1.627, 2.932, 8.36], [8.802, 3.104, 6.839], [0.389, 7.554, 12.241], [5.395, 8.51, 7.344], [6.852, 3.969, 9.265], [8.148, 2.572, 11.079], [3.344, 6.461, 10.622], [9.749, 0.4, 6.83], [2.838, 5.842, 6.486], [2.002, 3.257, 9.89], [7.551, 6.48, 10.989], [5.915, 6.489, 11.02], [6.639, 9.308, 8.079], [1.596, 1.596, 6.14], [3.616, 4.859, 13.666], [2.412, 4.269, 6.2], [4.322, 6.198, 13.068], [6.195, 1.561, 9.722], [9.667, 7.594, 5.836], [8.064, 9.692, 5.321], [2.838, 5.428, 9.549], [0.899, 9.18, 9.081], [7.376, 5.182, 8.331], [8.104, 6.152, 9.454], [2.303, 4.318, 12.867], [3.515, 3.946, 9.713], [4.753, 6.638, 22.868], [4.423, 8.387, 24.679], [3.274, 10.138, 24.253], [7.232, 4.888, 24.632], [9.1, 0.088, 19.577], [9.676, 8.39, 24.676], [7.274, 10.141, 22.673], [8.173, 4.926, 17.88], [0.61, 1.388, 23.146], [2.036, 1.326, 17.69], [5.867, 4.887, 23.154], [8.454, 8.157, 20.39], [3.277, 3.137, 24.25], [1.979, 4.893, 24.629], [6.986, 8.995, 13.708], [7.28, 6.632, 22.671], [5.563, 5.094, 16.74], [7.478, 10.02, 20.573], [4.75, 3.138, 22.86], [4.749, 10.14, 22.868], [10.001, 6.641, 22.863], [1.978, 1.388, 24.619], [9.675, 4.893, 24.679], [2.26, 10.166, 20.544], [2.984, 5.443, 15.066], [8.53, 6.638, 24.256], [5.865, 1.39, 23.158], [9.673, 1.384, 24.674], [8.528, 3.139, 24.261], [7.522, 3.496, 15.391], [2.025, 3.142, 22.666], [2.389, 3.327, 20.465], [4.181, 5.499, 18.216], [7.28, 3.138, 22.675], [6.058, 8.419, 21.056], [10.001, 3.142, 22.871], [6.723, 9.596, 16.14], [0.167, 1.433, 18.821], [9.995, 10.138, 22.858], [7.234, 8.388, 24.625], [10.1, 4.731, 19.024], [2.025, 10.135, 22.666], [2.029, 6.637, 22.666], [7.448, 3.267, 20.462], [7.162, 6.526, 20.588], [4.419, 1.392, 24.678], [4.834, 8.48, 19.32], [3.277, 6.637, 24.254], [0.892, 4.854, 21.023], [4.968, 1.4, 19.26], [1.909, 6.686, 20.601], [6.174, 1.001, 14.416], [8.589, 5.146, 20.388], [0.992, 1.356, 20.861], [0.616, 4.892, 23.152], [3.311, 5.221, 20.12], [1.982, 8.39, 24.623], [1.033, 9.93, 18.91], [0.835, 8.501, 21.056], [8.528, 10.137, 24.255], [7.231, 1.392, 24.634], [10.025, 8.591, 19.199], [6.212, 10.13, 19.022], [4.421, 4.884, 24.673], [0.614, 8.391, 23.148], [5.863, 8.389, 23.154], [5.841, 6.649, 19.094], [6.423, 1.382, 20.995], [6.137, 4.779, 21.053], [9.197, 2.828, 19.528], [8.818, 0.481, 15.073], [3.315, 8.212, 20.623], [7.286, 1.225, 16.727], [1.077, 3.317, 18.988], [7.313, 5.005, 16.352], [6.851, 2.78, 13.079], [9.195, 8.521, 17.485], [1.206, 7.568, 16.125], [3.787, 7.54, 17.896], [3.695, 10.163, 19.071], [9.867, 1.649, 16.975], [0.353, 5.512, 14.496], [0.01, 5.072, 17.017], [1.327, 5.812, 15.973], [9.14, 8.631, 15.344], [3.539, 1.628, 20.68], [2.344, 2.011, 13.419], [2.424, 5.335, 17.467], [7.818, 6.388, 15.448], [0.402, 6.693, 19.22], [6.482, 2.704, 18.812], [3.743, 3.203, 18.472], [0.122, 5.276, 12.2], [2.769, 9.585, 16.586], [0.298, 2.166, 14.355]]}, "structure_after_r2SCAN": {"cell_angstrom": [10.5, 10.5, 30.0], "elements": "O Si Si O O Si Si O O Si O O O O O O Si Si O O O O O Si O O O O O Si O O Si Si Si O O O O O Si O Si O O Si O Si O O O O O O Si Si Si O Si O Si O O O O O Si Si Si O O O O O Hf O O O O O Hf O Hf O Hf O O O O Hf O O O O O Hf O Hf Hf O Hf O O Hf Hf O O O O Hf O O Hf O O Hf Hf O Hf Hf O Hf Hf O O O Hf O O O O Hf O Hf O O Hf Hf O O O O O O Nd O Mo Nd O O O O O O O Mo Nd O Nd O O O O O Nd Nd O", "tags": "10001001011011011111001100001111101001110010110010011001110010110010011122221221212122121122222112222121121211221221121211111121211221122211111111111111111111111111111", "positions_angstrom": [[1.877, 9.942, 12.11], [0.858, 0.258, 6.708], [0.683, 7.931, 6.36], [0.767, 7.976, 7.99], [1.183, 10.135, 15.454], [5.648, 7.048, 6.614], [1.409, 3.101, 6.773], [3.558, 2.52, 15.441], [6.904, 7.275, 5.562], [6.332, 9.76, 14.768], [6.972, 0.048, 11.744], [8.52, 2.298, 8.235], [4.778, 9.434, 14.914], [4.271, 0.248, 10.974], [2.857, 6.079, 8.079], [10.389, 9.38, 10.285], [3.176, 9.482, 11.142], [3.892, 2.16, 16.94], [8.133, 8.138, 11.19], [9.536, 9.746, 12.618], [10.346, 3.455, 6.514], [1.143, 9.414, 5.826], [1.897, 2.206, 11.007], [7.967, 9.324, 12.25], [4.306, 6.373, 5.958], [8.108, 4.556, 7.014], [7.948, 8.412, 7.647], [8.141, 2.042, 5.762], [5.292, 1.241, 17.036], [7.576, 2.563, 9.603], [8.624, 5.617, 11.923], [2.383, 8.905, 9.858], [4.735, 6.903, 11.563], [8.178, 8.204, 6.026], [5.868, 0.215, 10.526], [1.36, 10.481, 8.23], [1.685, 6.778, 5.832], [5.044, 3.547, 13.287], [6.164, 9.433, 9.594], [4.239, 8.436, 11.791], [8.206, 0.493, 6.316], [6.148, 6.028, 7.762], [10.752, 0.977, 15.373], [6.993, 0.261, 7.41], [1.518, 4.829, 10.101], [0.383, 9.155, 11.847], [1.627, 2.932, 8.36], [8.802, 3.104, 6.839], [0.589, 7.636, 12.258], [5.395, 8.51, 7.344], [6.852, 3.969, 9.265], [8.246, 2.574, 11.051], [3.624, 6.41, 10.519], [9.749, 0.4, 6.83], [2.838, 5.842, 6.486], [2.148, 3.219, 9.851], [7.819, 6.547, 10.9], [6.186, 6.586, 10.96], [6.639, 9.308, 8.079], [1.596, 1.596, 6.14], [3.971, 4.766, 13.496], [2.412, 4.269, 6.2], [4.635, 6.137, 12.949], [6.259, 1.558, 9.758], [9.667, 7.594, 5.836], [8.064, 9.692, 5.321], [2.996, 5.385, 9.515], [0.899, 9.18, 9.081], [7.376, 5.182, 8.331], [8.226, 6.141, 9.351], [2.611, 4.274, 12.753], [3.649, 3.891, 9.574], [5.487, 6.602, 22.676], [5.157, 8.351, 24.487], [4.008, 10.102, 24.061], [7.966, 4.852, 24.441], [9.796, 0.016, 19.423], [10.41, 8.355, 24.484], [8.008, 10.105, 22.482], [8.767, 4.78, 17.676], [1.344, 1.352, 22.955], [2.664, 1.246, 17.533], [6.601, 4.851, 22.963], [9.138, 8.118, 20.255], [4.011, 3.102, 24.059], [2.713, 4.857, 24.437], [7.261, 8.866, 13.641], [8.014, 6.596, 22.48], [6.14, 5.027, 16.544], [8.162, 9.982, 20.381], [5.484, 3.102, 22.668], [5.483, 10.105, 22.677], [10.735, 6.606, 22.672], [2.712, 1.352, 24.427], [10.409, 4.857, 24.488], [2.937, 10.107, 20.353], [3.472, 5.287, 14.963], [9.264, 6.602, 24.064], [6.599, 1.354, 22.966], [10.407, 1.348, 24.483], [9.262, 3.103, 24.07], [8.015, 3.369, 15.205], [2.759, 3.106, 22.475], [3.075, 3.278, 20.26], [4.795, 5.478, 18.032], [8.014, 3.103, 22.483], [6.737, 8.395, 20.851], [10.735, 3.106, 22.679], [7.25, 9.444, 16.083], [0.805, 1.367, 18.66], [10.729, 10.102, 22.666], [7.968, 8.352, 24.433], [10.788, 4.673, 18.883], [2.759, 10.099, 22.474], [2.763, 6.602, 22.475], [8.115, 3.234, 20.264], [7.828, 6.501, 20.384], [5.153, 1.357, 24.487], [5.521, 8.454, 19.107], [4.011, 6.601, 24.062], [1.604, 4.815, 20.836], [5.619, 1.357, 19.099], [2.628, 6.653, 20.406], [6.595, 0.855, 14.433], [9.248, 5.132, 20.165], [1.674, 1.289, 20.682], [1.35, 4.856, 22.96], [4.02, 5.171, 19.958], [2.716, 8.354, 24.432], [1.701, 9.831, 18.714], [1.548, 8.455, 20.876], [9.262, 10.101, 24.063], [7.965, 1.356, 24.442], [10.677, 8.499, 19.02], [6.901, 10.122, 18.828], [5.155, 4.848, 24.482], [1.348, 8.356, 22.956], [6.597, 8.353, 22.963], [6.511, 6.624, 18.88], [7.102, 1.35, 20.815], [6.824, 4.753, 20.866], [9.882, 2.782, 19.437], [9.264, 0.405, 15.014], [4.029, 8.185, 20.45], [7.771, 1.176, 16.587], [1.733, 3.241, 18.824], [7.887, 4.901, 16.175], [7.105, 2.61, 13.069], [9.764, 8.328, 17.372], [1.864, 7.499, 16.146], [4.358, 7.49, 17.788], [4.361, 10.123, 18.875], [10.366, 1.568, 16.893], [0.848, 5.625, 14.423], [0.595, 4.953, 16.896], [1.888, 5.762, 15.887], [9.432, 8.59, 15.25], [4.214, 1.572, 20.527], [2.698, 2.001, 13.24], [3.015, 5.274, 17.375], [8.417, 6.282, 15.269], [1.089, 6.637, 19.071], [7.157, 2.636, 18.618], [4.36, 3.123, 18.309], [0.431, 5.405, 12.21], [3.172, 9.484, 16.55], [0.766, 2.047, 14.299]]}, "notes_on_the_results": {"known_limit": "Where our DFT code holds a lanthanide's 4f shell in the core, it uses pslibrary's PAW files with an added f projector. That projector was set by agreement with VASP, so a repeat in VASP isn't wholly independent. "}, "run_times": ["melt and quench of 2 cells with the learned potential PET-MAD, 64 runs (167 atoms): 3,159 to 6,174 s each on 4 vCPUs (AMD EPYC).", "r²SCAN relaxation in our DFT code, 128 runs (167 atoms): 173 to 892 s each on 16 vCPUs (AMD EPYC, Intel Xeon).", "HSE06 single point in our DFT code, 4 runs (167 atoms): 528 to 905 s each on 16 vCPUs (AMD EPYC)."]}